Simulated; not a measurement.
{"material": "P6₃/mmc Nb₂AlC(0001) on Fm-3m Co₂MnSi(111)", "family": "joints between two conductors", "design": {"substrate": "Co2MnSi", "film": "Nb2AlC", "fit": 1}, "method": "One abrupt interface between two stoichiometric slabs in vacuum, at 0 K, with the film strained to the substrate. Indices are on the axes of each space group's standard setting. Each crystal was relaxed beforehand in r²SCAN+rVV10 in VASP. The learned potential PET-MAD ranked its faces and endings, and with D3 chose the arrangement, and but for magnetic metals and some other magnets set the film's thinning and inner displacements and each slab's far face, which DFT holds as they are. r²SCAN+rVV10 in our DFT code (PAW, 480 eV, dipole correction) relaxed up to 6 Å on each side of the interface, and the same atoms of each slab alone, for up to three pairs of endings. The values are those of the pair with the highest work of separation less the cost of its two cuts, which is the potential's less what the bare slabs gain in DFT.", "check_against_measurements": {"summary": "The works were compared with published values for 30 pairs. The 6 pairs of solid elements, whose values rest on estimated surface energies, were 0.27 J/m² off (root mean square), but the 24 of a metal on a carbide, nitride or boride, mostly measured as liquid drops and then raised by 28% (the median by which the solid metals' calculated surface energies exceed their liquids' measured surface tensions), were 1.3 J/m² too high on average, and their differences hardly beat predicting none (1.15 against 1.26 J/m²). The work functions of 41 faces, nearly all of elements, were 0.31 eV off, and 0.11 eV too low on average. Works between other compounds, and the distance, are unchecked. About a fifth of the library was added after this comparison: most of its magnets, ordered alloys and semimetals, every crystal of over 24 atoms, and those with Pr, Nd or a noble gas.", "properties": {"work of separation": {"bar": "missed, with an error in a change of 1.18 J/m², against a bar of 0.45 and 1.44 for predicting no change", "least_change_taken_as_resolved": "1.45 J/m²"}, "contact potential": {"bar": "missed, with an error in a change of 0.41 eV, against a bar of 0.30 and 0.82 for predicting no change", "least_change_taken_as_resolved": "0.45 eV"}}}, "warnings": ["Nothing tests how far the two crystals would react in time, or whether this interface could be grown. Other faces, endings or oxygen contents can give very different values."], "substrate": {"formula": "Co2MnSi", "space_group": "Fm-3m", "lattice_lengths_A": [5.573, 5.573, 5.573], "face": "(111)", "cells_in_the_ending": 1, "outer_planes_before_relaxing": "Co, Mn at 0.8 Å, Co at 1.6 Å, Si at 2.4 Å", "on_the_relaxed_bare_face": "each element's outermost atom lies at a depth of 0.0 Å for Co, 0.8 Å for Mn and 2.3 Å for Si", "bare_work_function_eV": 3.93}, "film": {"formula": "Nb2AlC", "space_group": "P6_3/mmc", "lattice_lengths_A": [3.097, 3.097, 13.922], "face": "(0001)", "cells_in_the_ending": 1, "outer_planes_before_relaxing": "Nb, C at 1.3 Å, Nb at 2.5 Å", "on_the_relaxed_bare_face": "each element's outermost atom lies at a depth of 0.0 Å for Nb, 1.2 Å for C and 4.8 Å for Al", "note": "The lattice lengths are the unstrained crystal's, and the bare levels the strained film's.", "bare_work_function_eV": 4.95}, "fit": "7 cells of Nb₂AlC(0001) on 4 of Co₂MnSi(111), with [1-540] along [10-1], in 53.8 Å² and 120 atoms; the film is strained by −3.8% and −3.8% in the plane and +2.7% along its normal", "values": {"work_of_separation_J_per_m2": 4.91, "shortest_distance_across_A": 2.28, "contact_potential_eV": 1.03}, "standard_errors": {}, "definitions": {"work_of_separation_J_per_m2": "The energy to part the interface into two relaxed slabs, with the film still strained.", "shortest_distance_across_A": "The shortest distance between an atom of the substrate and one of the film.", "contact_potential_eV": "The film's work function less the substrate's, on the bare faces that join."}, "search": ["the learned potential PET-MAD, with D3's dispersion, relaxed 96 placings of 6 pairs of endings, and has a work of separation of 5.54 J/m² for this one", "Co₂MnSi ends, before relaxing and in one cell of its face, in Co, Mn at 0.8 Å, Co at 1.6 Å, Si at 2.4 Å", "Nb₂AlC ends, before relaxing and in one cell of its face, in Nb, C at 1.3 Å, Nb at 2.5 Å", "the potential has no spin, and was given Ni in place of Co", "in the search, ferromagnetic Co₂MnSi kept its bulk's structure throughout"], "other_endings": ["in the same DFT with Nb₂AlC ending in Al, Nb at 2.2 Å, which ranks 0.60 J/m² behind: contact potential +0.29 eV and work of separation 4.39 J/m², with a bare work function of 4.22 eV for Nb₂AlC and Al–Co nearest across (its joined cell's furthest atom, of Al, moved 1.15 Å)", "in the same DFT with Co₂MnSi ending in Mn, Co at 0.8 Å, Si at 1.6 Å, Co at 2.4 Å, which ranks 1.05 J/m² behind: contact potential +0.81 eV and work of separation 3.77 J/m², with a bare work function of 4.14 eV for Co₂MnSi and Nb–Mn nearest across (its joined cell's furthest atom, of Nb, moved 0.22 Å)"], "bonding": "shortest distance across 2.28 Å (Nb–Co, the film's atom first); contacts within 1.17 times their covalent radii and 0.7 Å of both atoms' shortest: Nb–Co 22.3 per nm² at 2.28–2.90 Å, Nb–Mn 13.0 per nm² at 2.69–2.92 Å", "structure": {"cell_A": [[7.881, 0.0, 0.0], [-3.941, 6.826, 0.0], [0.0, 0.0, 40.32]], "symbols": "Si Co Mn Co Si Co Mn Co Si Co Mn Co Si Co Mn Co Si Co Mn Co Si Co Mn Co Si Co Mn Co Si Co Mn Co Si Co Mn Co Si Co Mn Co Si Co Mn Co Si Co Mn Co Si Co Mn Co Si Co Mn Co Si Co Mn Co Si Co Mn Co Al Nb C Nb Al Nb C Nb Al Nb C Nb Al Nb C Nb Al Nb C Nb Al Nb C Nb Al Nb C Nb Al Nb C Nb Al Nb C Nb Al Nb C Nb Al Nb C Nb Al Nb C Nb Al Nb C Nb Al Nb C Nb", "substrate_atoms": 64, "positions_from_the_learned_potential_A": [[1.97, 1.14, 7.17], [0.0, 2.28, 7.98], [0.0, 0.0, 8.78], [1.97, 1.14, 9.59], [0.0, 2.28, 10.39], [0.0, 0.0, 11.2], [1.97, 1.14, 12.0], [0.0, 2.28, 12.8], [0.0, 0.0, 13.61], [1.97, 1.14, 14.41], [-0.0, 2.28, 15.22], [0.0, 0.0, 16.02], [1.97, 1.14, 16.83], [-0.0, 2.28, 17.63], [0.0, 0.0, 18.44], [1.97, 1.14, 19.24], [-0.0, 4.55, 7.17], [-1.97, 5.69, 7.98], [-1.97, 3.41, 8.78], [-0.0, 4.55, 9.59], [-1.97, 5.69, 10.39], [-1.97, 3.41, 11.2], [-0.0, 4.55, 12.0], [-1.97, 5.69, 12.8], [-1.97, 3.41, 13.61], [-0.0, 4.55, 14.41], [-1.97, 5.69, 15.22], [-1.97, 3.41, 16.02], [-0.0, 4.55, 16.83], [-1.97, 5.69, 17.63], [-1.97, 3.41, 18.44], [-0.0, 4.55, 19.24], [5.91, 1.14, 7.17], [3.94, 2.28, 7.98], [3.94, 0.0, 8.78], [5.91, 1.14, 9.59], [3.94, 2.28, 10.39], [3.94, 0.0, 11.2], [5.91, 1.14, 12.0], [3.94, 2.28, 12.8], [3.94, 0.0, 13.61], [5.91, 1.14, 14.41], [3.94, 2.28, 15.22], [3.94, 0.0, 16.02], [5.91, 1.14, 16.83], [3.94, 2.28, 17.63], [3.94, 0.0, 18.44], [5.91, 1.14, 19.24], [3.94, 4.55, 7.17], [1.97, 5.69, 7.98], [1.97, 3.41, 8.78], [3.94, 4.55, 9.59], [1.97, 5.69, 10.39], [1.97, 3.41, 11.2], [3.94, 4.55, 12.0], [1.97, 5.69, 12.8], [1.97, 3.41, 13.61], [3.94, 4.55, 14.41], [1.97, 5.69, 15.22], [1.97, 3.41, 16.02], [3.94, 4.55, 16.83], [1.97, 5.69, 17.63], [1.97, 3.41, 18.44], [3.94, 4.55, 19.24], [-1.99, 5.7, 33.15], [1.39, 0.5, 30.88], [3.07, 0.18, 29.6], [-1.99, 5.71, 28.3], [1.39, 0.51, 26.02], [-1.99, 5.71, 23.79], [3.05, 0.23, 22.47], [1.31, 0.46, 21.27], [-0.3, 0.83, 33.15], [-0.87, 2.45, 30.88], [0.82, 2.13, 29.6], [-0.3, 0.83, 28.3], [-0.86, 2.46, 26.02], [-0.33, 0.84, 23.72], [0.82, 2.14, 22.42], [-0.85, 2.48, 21.06], [3.08, 4.73, 33.15], [2.51, 6.35, 30.88], [4.2, 6.03, 29.6], [3.08, 4.73, 28.3], [2.51, 6.36, 26.02], [3.06, 4.72, 23.74], [4.17, 5.99, 22.48], [2.53, 6.33, 21.06], [5.33, 2.78, 33.15], [4.76, 4.4, 30.88], [-1.43, 4.08, 29.6], [5.33, 2.78, 28.3], [4.76, 4.41, 26.02], [5.34, 2.75, 23.72], [-1.37, 4.08, 22.47], [4.84, 4.37, 21.28], [0.83, 6.68, 33.15], [4.2, 1.48, 30.88], [5.89, 1.16, 29.6], [0.82, 6.68, 28.3], [4.2, 1.48, 26.02], [0.84, 6.7, 23.72], [5.89, 1.15, 22.35], [4.18, 1.49, 21.05], [0.27, 3.75, 33.15], [-0.3, 5.38, 30.88], [1.38, 5.06, 29.6], [0.26, 3.76, 28.3], [-0.3, 5.38, 26.02], [0.28, 3.75, 23.74], [1.4, 5.06, 22.42], [-0.3, 5.47, 21.27], [2.52, 1.8, 33.15], [1.95, 3.43, 30.88], [3.64, 3.11, 29.6], [2.51, 1.81, 28.3], [1.95, 3.43, 26.02], [2.51, 1.82, 23.74], [3.63, 3.09, 22.42], [1.95, 3.43, 21.05]], "relaxed_positions_A": [[1.97, 1.14, 7.17], [0.0, 2.28, 7.98], [0.0, 0.0, 8.78], [1.97, 1.14, 9.59], [0.0, 2.28, 10.39], [0.0, 0.0, 11.2], [1.97, 1.14, 12.0], [0.0, 2.28, 12.8], [0.0, 0.0, 13.61], [1.97, 1.13, 14.42], [-0.01, 2.27, 15.22], [0.0, 0.0, 16.04], [1.97, 1.13, 16.78], [-0.03, 2.26, 17.63], [0.05, 0.04, 18.52], [2.08, 1.27, 19.08], [0.0, 4.55, 7.17], [-1.97, 5.69, 7.98], [-1.97, 3.41, 8.78], [0.0, 4.55, 9.59], [-1.97, 5.69, 10.39], [-1.97, 3.41, 11.2], [0.0, 4.55, 12.0], [-1.97, 5.69, 12.8], [-1.97, 3.41, 13.61], [-0.0, 4.55, 14.42], [-1.97, 5.69, 15.24], [-1.97, 3.42, 16.04], [-0.0, 4.56, 16.78], [-1.97, 5.69, 17.69], [-2.03, 3.44, 18.52], [0.07, 4.39, 19.08], [5.91, 1.14, 7.17], [3.94, 2.28, 7.98], [3.94, 0.0, 8.78], [5.91, 1.14, 9.59], [3.94, 2.28, 10.39], [3.94, 0.0, 11.2], [5.91, 1.14, 12.0], [3.94, 2.28, 12.8], [3.94, 0.0, 13.61], [5.91, 1.14, 14.41], [3.95, 2.27, 15.22], [3.94, -0.0, 16.04], [5.91, 1.14, 16.77], [3.97, 2.26, 17.63], [3.95, -0.06, 18.52], [5.91, 1.14, 19.06], [3.94, 4.55, 7.17], [1.97, 5.69, 7.98], [1.97, 3.41, 8.78], [3.94, 4.55, 9.59], [1.97, 5.69, 10.39], [1.97, 3.41, 11.2], [3.94, 4.55, 12.0], [1.97, 5.69, 12.8], [1.97, 3.41, 13.61], [3.94, 4.55, 14.42], [1.97, 5.69, 15.22], [1.97, 3.41, 15.98], [3.95, 4.55, 16.78], [1.97, 5.71, 17.63], [1.97, 3.41, 18.33], [3.76, 4.57, 19.07], [-1.98, 5.7, 33.02], [1.39, 0.5, 30.75], [3.08, 0.18, 29.47], [-1.99, 5.71, 28.18], [1.39, 0.5, 25.89], [-1.99, 5.7, 23.65], [3.08, 0.21, 22.33], [1.36, 0.47, 21.09], [-0.29, 0.82, 33.02], [-0.86, 2.45, 30.75], [0.83, 2.13, 29.47], [-0.3, 0.83, 28.18], [-0.86, 2.45, 25.89], [-0.31, 0.83, 23.59], [0.83, 2.12, 22.3], [-0.83, 2.44, 20.91], [3.08, 4.73, 33.02], [2.52, 6.35, 30.75], [4.2, 6.03, 29.47], [3.08, 4.73, 28.18], [2.52, 6.35, 25.89], [3.07, 4.73, 23.6], [4.18, 6.01, 22.33], [2.5, 6.33, 20.91], [5.34, 2.78, 33.02], [4.77, 4.4, 30.75], [-1.43, 4.08, 29.47], [5.33, 2.78, 28.18], [4.77, 4.4, 25.89], [5.34, 2.76, 23.59], [-1.39, 4.06, 22.33], [4.82, 4.4, 21.09], [0.83, 6.68, 33.02], [4.21, 1.48, 30.75], [5.89, 1.15, 29.47], [0.83, 6.68, 28.18], [4.21, 1.48, 25.89], [0.84, 6.69, 23.59], [5.9, 1.15, 22.24], [4.2, 1.51, 20.9], [0.27, 3.75, 33.02], [-0.3, 5.38, 30.75], [1.39, 5.05, 29.47], [0.26, 3.76, 28.18], [-0.3, 5.38, 25.89], [0.27, 3.75, 23.6], [1.38, 5.06, 22.29], [-0.32, 5.42, 21.08], [2.52, 1.8, 33.02], [1.95, 3.43, 30.75], [3.64, 3.1, 29.47], [2.52, 1.81, 28.18], [1.95, 3.43, 25.89], [2.52, 1.81, 23.6], [3.65, 3.11, 22.3], [1.96, 3.43, 21.02]], "largest_force_eV_per_A": 0.042}, "run_times": ["structure search with the learned potential PET-MAD and D3 (120 atoms): 173 s on 16 vCPUs (AMD EPYC).", "r²SCAN+rVV10 relaxation of a slab in our DFT code, 9 runs (56 to 120 atoms): 97 to 3,848 s each on 16 vCPUs (AMD EPYC, Intel Xeon).", "r²SCAN+rVV10 single point of a slab in our DFT code, 3 runs (120 atoms): 764 to 1,100 s each on 60 vCPUs (Intel Xeon).", "r²SCAN+rVV10 single point of a slab in our DFT code, 4 runs (56 to 64 atoms): 48 to 440 s each on 16 vCPUs (AMD EPYC).", "r²SCAN+rVV10 relaxation of a slab in our DFT code (120 atoms): 9,001 s on 16 vCPUs (AMD EPYC)."]}